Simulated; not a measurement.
{"title": "Selective deposition: binding and first reactions of SiH₃(nBu) [butylsilane] on amorphous Al₂O₃ with 7.2 OH per nm²", "notation": "A star marks what is bound to the surface. nBu is butyl.", "series": [{"series": "Selective deposition: SiH₃(nBu) [butylsilane] on each surface", "what_changes": "the surface"}, {"series": "Selective deposition: each inhibitor on amorphous Al₂O₃ with 7.2 OH per nm²", "what_changes": "the inhibitor"}], "method": {"slab": "The slab was cut from a glass that the learned potential PET-MAD-S 1.6 quenched from the melt, and that r²SCAN+rVV10 relaxed to zero stress. Its lower part is held, and carries three split water molecules. That potential placed the water, and annealed the slab, and r²SCAN+rVV10 then chose among several forms. For this record DFT relaxed all but the 52 held atoms of the slab's 111 (Al₃₆H₁₄O₆₁), in a periodic cell of 10.36 by 10.70 Å at 90° (1.11 nm²) that is 35 Å high.", "dft": "Plane-wave PAW DFT, with a cutoff of 540 eV (around which the plane waves fade out), the Γ point alone, Gaussian smearing of 0.01 eV and a dipole correction. Each gas is one molecule in a box, at the same cutoff. Structures were converged on r²SCAN+rVV10's own forces, to 0.03 eV/Å unless a doubt says otherwise, by our optimiser, in which a learned potential only chooses the next point. Each energy is then a single point with a search for lower electronic states, magnetic ones included. The values in HSE06-D3(BJ), optB88-vdW, rev-vdW-DF2 and ωB97M-V are such single points on r²SCAN+rVV10's structures, and not those methods' own minima or saddles.", "search_for_poses": "Poses of the whole molecule were proposed by the learned potential PET-MAD-S 1.6.0 and another learned potential, from 240 starts and by brief heating. DFT relaxed 6 of the lowest. The bound state is the lowest that stayed whole, of those and of the reactions' own starts, and a lower one may exist.", "search_for_reactions": "The sorts of reaction were chosen by rule, from the molecule's groups and the face's sites. Each was searched with the potential PET-MAD (PET-MAD-S 1.6, learned from r²SCAN without spin), with D3(BJ) added, from many docked starts at a few sites of each kind and from the lowest poses, by climbing from half-made bonds and by driving them. A second search with a learned potential proposed further paths. DFT followed the likeliest paths of the likeliest sorts, going by their tops and by how firmly their products are held. A product is its own path's, and a lower one may lie at another site. A saddle has a negative curvature in DFT, and was followed down on both sides. No barrier was searched for between the gas, the bound state and a path's own start. A lower path, or another reaction altogether, may exist.", "warnings": "The optimiser's points go through the program's interface for dynamics, which can warn of a trajectory's energy whenever the search jumps to an unrelated structure. A real change of electronic state at a given structure shows against its single point, and is then listed as a doubt.", "states": "All of these are r²SCAN+rVV10's, unless a key names another method. An atom's number is its place in the cell, and a bonded neighbour is any atom within about 1.3 times the sum of the covalent radii, which at a saddle can be a mere contact. Energies count from the surface before the step, with any arriving gas far away. An imaginary wavenumber is from DFT's curvature along a direction that the optimiser's model gave, so its size is a lower limit. A slab's gap and edges are those of the whole thin slab at its k-points, surface states and underside included, so they aren't the material's own. Where a molecule has no bound empty level, its LUMO is a state of its box. The dipole is the whole cell's, and is positive where its positive end is on top. Lists of vibrations hold the other atoms still, and so can give a smaller imaginary one. Positions are those of the molecule and the atoms that hold it, with the vacuum along +z."}, "known_errors": ["This method's transition states missed our check against measurements: r²SCAN+rVV10 put 18 of 19, mostly of small molecules on silicon and metals, lower against the gas than experiments do, and was off by 0.38 eV on average (76% of their mean size, or 3.7 decades in a rate at 250 °C), and rev-vdW-DF2 by 0.30 eV (59%). A second check judged r²SCAN+rVV10's mean errors by pass marks that we fixed beforehand. Its measurements are mostly of small molecules, and its desorptions mostly of weakly bound ones, near 200 K. The 55 free-energy barriers to desorption from metals were 22% off, mostly too high, which passes, but is no better than guessing one value for all (rev-vdW-DF2 was 30% off, mostly too low, and misses). Without Au and Ag r²SCAN+rVV10's error is 32%, which would miss. The 31 on bare oxides and graphite were 18% off, which passes (rev-vdW-DF2 was 29% off, and misses). The 20 prefactors of desorption were 1.5 decades off, mostly too high, which only just passes, but is no better than guessing one value for all. The 16 free-energy barriers to a first reaction on metals were 26% off, mostly too low, which misses (rev-vdW-DF2 was 26% off, mostly too low, and misses). The 14 free-energy barriers to a layer's decomposition on metals were 51% off, mostly too high, which misses, and is no better than guessing one value for all (rev-vdW-DF2 was 50% off, and misses). The worst was four times too high, in a perfect layer that left its fragments no free site, and 3 more layers gave no value. The 10 chances that a precursor reacts at a collision were 4.2 decades off, too high in 8, which misses, and is no better than guessing one value for all (rev-vdW-DF2 was 4.0 decades off, too high in 8, and misses). About half of those references are our estimates from the dose that saturates a face, whereas the calculation is for its best site. The 12 chances that H₂ or CH₄ reacts at a collision with a metal were 1.6 decades off, too high in 12, which passes (rev-vdW-DF2 was 1.0 decades off, too high in 10, and passes). The 43 full layers' densities were 27% off, which misses. On metals the outcome was right for 42 of 43 molecules that react on heating, and 18 of 27 that leave whole, which misses. Another 5 of its slowest cases hadn't ended. No rate was checked for a precursor of Mo, Ru or Hf, on a native oxide, or for any precursor on a layer.", "In r²SCAN+rVV10, 39 bound states moved by 0.02 eV on average (1% of the binding), and by 0.2 eV at most. The tops of 34 fastest reactions moved by 0.11 eV (11% of the barrier): four were lower by 0.1 to 0.5 eV, and three were higher, the worst by 0.8 and 1.2 eV. Once a slower reaction's top fell by 0.5 eV, which made it the fastest. Both searches share their potentials and their rules for sites, so they can miss the same path.", "Outside the rates, energies are electronic ones, extrapolated to no smearing, with no zero-point, thermal or entropy terms and no spin–orbit coupling. They hold for this slab and coverage, and the slab's size wasn't varied for this case.", "The face is one ideal slab, without steps, defects or impurities other than any that its description names, and it carries one such molecule in each cell.", "These are calculated steps on ideal slabs, and no forecast of whether or where a film grows, even where the methods agree. A rule that we built on such steps called 22 of 50 published cases of selective deposition rightly (44%), where always saying “no selectivity” gets 25.", "The Al₂O₃ slab isn't in its lowest form. The values here count from the slab as it was prepared, unless they say otherwise."], "doubts": ["This is one patch of 1.1 nm² of one glass, whose sites differ from each other and from other patches'.", "Some of these results are doubtful; see the notes after them."], "binding": {"value": {"quantity": "adsorption energy, which is negative where it binds. With its sign turned it's the barrier to desorption, if none lies in the way of adsorption", "eV": {"r²SCAN+rVV10": -0.78, "HSE06-D3(BJ)": -0.9, "optB88-vdW": -0.92, "rev-vdW-DF2": -0.66, "ωB97M-V": -0.88}, "agreement": "The slab's 5 methods with dispersion agree on the sign, and span 0.26 eV, or 33% of r²SCAN+rVV10's value."}, "relaxed_poses_above_the_lowest_in_r²SCAN+rVV10_eV": "0.00, 0.00, 0.06, 0.06, 0.07, 0.09. These are the relaxations' own energies, before any search for a lower magnetic state.", "held_by": "no bond or hydrogen bond, going by distances", "shortest_distances_Å": {"its H to the face's Al": 2.62}, "states": {"the surface alone": {"bonded_neighbours_Å": {"Al89": "O90 1.82, O81 1.85, O71 1.85, O56 1.88, O78 1.93", "O106": "H107 0.96, Al75 1.71"}, "bader_charges_e": {"Al89": 2.59, "O106": -1.44}, "gap_eV": {"r²SCAN+rVV10": 4.59, "HSE06-D3(BJ)": 5.68}, "band_edges_from_the_vacuum_eV": {"r²SCAN+rVV10": {"highest_filled": -6.72, "lowest_empty": -2.14}, "HSE06-D3(BJ)": {"highest_filled": -7.6, "lowest_empty": -1.92}}, "dipole_e_Å": -0.24}, "the free molecule": {"bonded_neighbours_Å": {"Si112": "H115 1.49, H113 1.49, H114 1.49, C119 1.87", "H120": "C116 1.09"}, "bader_charges_e": {"Si112": 2.8, "H120": -0.02}, "homo_lumo_gap_eV": {"r²SCAN+rVV10": 7.19, "HSE06-D3(BJ)": 7.49}}, "the bound molecule": {"bonded_neighbours_Å": {"Al89": "O90 1.80, O71 1.85, O81 1.86, O56 1.89, O78 1.93", "O106": "H107 0.96, Al75 1.74", "Si112": "H115 1.48, H114 1.49, H113 1.50, C119 1.88", "H120": "C116 1.10"}, "bader_charges_e": {"Al89": 2.59, "O106": -1.42, "Si112": 2.81, "H120": -0.04, "sum over the atoms from the gas": 0.01}, "gap_eV": {"r²SCAN+rVV10": 4.57, "HSE06-D3(BJ)": 5.65}, "dipole_e_Å": -0.17}}, "vibrations": {"method": "r²SCAN+rVV10, harmonic, with imaginary wavenumbers written as negative", "moving_atoms": "C4H13O2Si", "zero_point_energy_less_the_reactants_eV": 0.05, "wavenumbers_per_cm": [3086, 3070, 3068, 3035, 3018, 3004, 2999, 2996, 2974, 2539, 2243, 2195, 2132, 1510, 1494, 1487, 1477, 1444, 1385, 1381, 1365, 1331, 1307, 1296, 1214, 1194, 1095, 1063, 1035, 1012, 976, 960, 936, 919, 899, 886, 773, 752, 746, 723, 661, 648, 558, 495, 433, 402, 394, 312, 282, 273, 266, 181, 169, 136, 129, 81, 72, 66, 38, 33]}, "positions_Å": "O56 8.55 16.63 13.52; O71 8.79 17.46 15.95; Al75 -1.18 13.22 15.79; O78 6.42 17.85 14.81; O81 5.96 15.42 14.92; Al89 7.58 16.33 15.12; O90 8.57 14.86 15.37; O106 -0.23 13.22 17.24; H107 -0.22 14.03 17.76; Si112 2.53 11.99 17.57; H113 3.84 11.27 17.64; H114 2.09 11.86 16.15; H115 1.58 11.28 18.45; C116 6.16 15.92 18.18; C117 4.67 15.62 18.09; C118 4.37 14.13 17.93; C119 2.89 13.78 18.04; H120 6.71 15.38 17.40; H121 6.58 15.57 19.14; H122 6.38 16.98 18.10; H123 4.23 16.16 17.24; H124 4.17 16.00 18.99; H125 4.94 13.57 18.69; H126 4.76 13.81 16.96; H127 2.54 13.95 19.07; H128 2.29 14.43 17.40"}, "reactions": [{"sort": "exchange of its H with the face's O–H", "equation": "O–H* + SiH₃(nBu) → O–SiH₂(nBu)* + H₂", "reacting_bonds": {"where_the_path's_search_began": "at an OH bonded to two Al, with the proton of a neighbour, an OH bonded to one Al", "bonds_to_form": ["H104–H113", "Si112–O71"], "bonds_to_break": ["O103–H104", "Si112–H113"], "pairs_that_the_search_drew_together": ["H102–O103"], "bonds_free_to_break_or_stay": ["O71–H102"]}, "outcome": "One saddle was found on the path.", "values": [{"quantity": "barrier, from the bound molecule to the highest saddle", "eV": {"r²SCAN+rVV10": 0.8, "HSE06-D3(BJ)": 0.89, "optB88-vdW": 1.02, "rev-vdW-DF2": 0.88, "ωB97M-V": 1.11}, "agreement": "The slab's 5 methods with dispersion span 0.31 eV, or 39% of r²SCAN+rVV10's value."}, {"quantity": "energy of the highest saddle, from the reactants apart", "eV": {"r²SCAN+rVV10": 0.02, "HSE06-D3(BJ)": -0.01, "optB88-vdW": 0.1, "rev-vdW-DF2": 0.22, "ωB97M-V": 0.22}, "agreement": "The slab's 5 methods with dispersion lie on both sides of zero, and span 0.23 eV."}, {"quantity": "reaction energy with all the products on the surface, from the reactants apart", "eV": {"r²SCAN+rVV10": -1.18, "HSE06-D3(BJ)": -1.24, "optB88-vdW": -1.31, "rev-vdW-DF2": -1.03, "ωB97M-V": -1.24}, "agreement": "The slab's 5 methods with dispersion agree on the sign, and span 0.28 eV, or 24% of r²SCAN+rVV10's value."}, {"quantity": "reaction energy with the by-product in the gas, from the reactants apart", "eV": {"r²SCAN+rVV10": -1.04, "HSE06-D3(BJ)": -1.09, "optB88-vdW": -1.17, "rev-vdW-DF2": -0.92, "ωB97M-V": -1.1}, "agreement": "The slab's 5 methods with dispersion agree on the sign, and span 0.25 eV, or 24% of r²SCAN+rVV10's value."}, {"quantity": "desorption energy of the by-product, which includes the surface's relaxation afterwards, with no barrier searched for", "eV": {"r²SCAN+rVV10": 0.13, "HSE06-D3(BJ)": 0.15, "optB88-vdW": 0.14, "rev-vdW-DF2": 0.11, "ωB97M-V": 0.14}, "agreement": "The slab's 5 methods with dispersion agree on the sign, and span 0.04 eV, or 31% of r²SCAN+rVV10's value."}], "states": [{"state": "the path's start", "is": "a minimum", "energy_eV": -0.12, "lengths_Å": {"H104–H113": 1.42, "Si112–O71": 1.68, "O103–H104": 1.0, "Si112–H113": 1.59, "H102–O103": 1.0, "O71–H102": 4.31}, "bonded_neighbours_Å": {"O71": "Si112 1.68, Al88 1.79, Al89 1.90", "H102": "O103 1.00", "O103": "H102 1.00, H104 1.00, Al84 1.87", "H104": "O103 1.00", "Si112": "H115 1.49, H113 1.59, H114 1.77, O71 1.68, C119 1.89", "H113": "Si112 1.59"}, "bader_charges_e": {"O71": -1.72, "H102": 0.66, "O103": -1.36, "H104": 0.61, "Si112": 2.95, "H113": -0.71, "sum over the atoms from the gas": 0.09}, "gap_eV": {"r²SCAN+rVV10": 4.22, "HSE06-D3(BJ)": 4.99}, "dipole_e_Å": -0.19, "other_bonds_since_the_reactants": "O70–Al84 and Al89–H114 formed, and O70–Al88 parted"}, {"state": "the saddle", "is": "a saddle", "energy_eV": 0.02, "lengths_Å": {"H104–H113": 1.0, "Si112–O71": 1.66, "O103–H104": 1.22, "Si112–H113": 1.72, "H102–O103": 0.98, "O71–H102": 4.19}, "angles_deg": {"O103–H104–H113": 177, "Si112–H113–H104": 110, "H113–Si112–O71": 87, "H102–O71–Si112": 73}, "imaginary_wavenumber_per_cm": 457, "bonded_neighbours_Å": {"O71": "Si112 1.66, Al88 1.82, Al89 1.90", "H102": "O103 0.98", "O103": "H102 0.98, H104 1.22, Al84 1.79", "H104": "H113 1.00, O103 1.22", "Si112": "H115 1.48, H114 1.64, H113 1.72, O71 1.66, C119 1.88, Al89 2.66", "H113": "H104 1.00, Si112 1.72"}, "bader_charges_e": {"O71": -1.72, "H102": 0.63, "O103": -1.36, "H104": 0.48, "Si112": 2.96, "H113": -0.56}, "gap_eV": {"r²SCAN+rVV10": 4.57, "HSE06-D3(BJ)": 5.39}, "dipole_e_Å": -0.13, "other_bonds_since_the_reactants": "Al89–Si112 and Al89–H114 formed"}, {"state": "the path's end", "is": "a minimum", "energy_eV": -1.18, "lengths_Å": {"H104–H113": 0.75, "Si112–O71": 1.66, "O103–H104": 3.62, "Si112–H113": 5.11, "H102–O103": 0.96, "O71–H102": 3.73}, "bonded_neighbours_Å": {"O71": "Si112 1.66, Al89 1.87, Al88 1.87", "H102": "O103 0.96", "O103": "H102 0.96, Al84 1.72", "H104": "H113 0.75", "Si112": "H115 1.48, H114 1.49, O71 1.66, C119 1.86", "H113": "H104 0.75"}, "bader_charges_e": {"O71": -1.71, "H102": 0.58, "O103": -1.43, "H104": -0.03, "Si112": 2.97, "H113": 0.02}, "gap_eV": {"r²SCAN+rVV10": 4.64, "HSE06-D3(BJ)": 5.73}, "dipole_e_Å": -0.18}, {"state": "the surface after the step", "is": "a minimum", "lengths_Å": {"Si112–O71": 1.66, "H102–O103": 0.96, "O71–H102": 3.74}, "bonded_neighbours_Å": {"O71": "Si112 1.66, Al89 1.87, Al88 1.87", "H102": "O103 0.96", "O103": "H102 0.96, Al84 1.72", "Si112": "H115 1.48, H114 1.49, O71 1.66, C119 1.86"}, "bader_charges_e": {"O71": -1.71, "H102": 0.58, "O103": -1.43, "Si112": 2.97}, "gap_eV": {"r²SCAN+rVV10": 4.65, "HSE06-D3(BJ)": 5.73}, "band_edges_from_the_vacuum_eV": {"r²SCAN+rVV10": {"highest_filled": -6.66, "lowest_empty": -2.01}, "HSE06-D3(BJ)": {"highest_filled": -7.51, "lowest_empty": -1.78}}, "dipole_e_Å": -0.17}, {"state": "the leaving gas", "is": "a molecule of H₂", "lengths_Å": {"H104–H113": 0.74}, "bonded_neighbours_Å": {"H104": "H113 0.74", "H113": "H104 0.74"}, "bader_charges_e": {"H104": 0.0, "H113": 0.0}, "homo_lumo_gap_eV": {"r²SCAN+rVV10": 10.91, "HSE06-D3(BJ)": 11.49}}], "vibrations_at_its_top": {"method": "r²SCAN+rVV10, harmonic, with imaginary wavenumbers written as negative", "moving_atoms": "C4H14O2Si", "zero_point_energy_less_the_reactants_eV": -0.02, "wavenumbers_per_cm": [3578, 3094, 3070, 3051, 3041, 3011, 3004, 3000, 2998, 2975, 2194, 1766, 1619, 1589, 1502, 1489, 1485, 1470, 1452, 1425, 1401, 1375, 1334, 1318, 1305, 1296, 1225, 1206, 1193, 1101, 1067, 1051, 1040, 1023, 976, 935, 899, 883, 821, 778, 752, 723, 714, 618, 563, 557, 459, 412, 370, 326, 308, 276, 261, 242, 169, 160, 150, 122, 110, 80, 52, 25, -418]}, "positions_Å": {"the saddle": "O71 8.89 6.82 15.93; Al84 8.03 10.70 15.49; Al88 9.96 7.06 14.48; Al89 7.61 5.59 15.25; H102 9.30 10.72 17.39; O103 8.74 10.02 16.99; H104 9.12 8.95 17.41; Si112 8.33 6.82 17.50; H113 9.45 8.09 17.80; H114 7.32 5.62 17.03; H115 9.06 5.99 18.49; C116 3.50 6.91 19.87; C117 4.71 7.75 19.48; C118 5.71 6.97 18.64; C119 6.90 7.82 18.19; H120 3.80 6.05 20.47; H121 2.98 6.52 18.99; H122 2.77 7.49 20.45; H123 5.21 8.12 20.39; H124 4.39 8.64 18.93; H125 5.21 6.56 17.76; H126 6.06 6.11 19.22; H127 6.56 8.55 17.45; H128 7.29 8.41 19.03", "the surface after the step": "O71 8.87 6.69 15.94; Al84 8.00 10.71 15.67; Al88 9.95 7.05 14.45; Al89 7.63 5.61 15.06; H102 9.05 10.03 17.60; O103 8.46 9.66 16.94; Si112 9.16 6.75 17.57; H114 9.78 5.45 17.97; H115 10.16 7.80 17.87; C116 4.31 4.68 18.05; C117 5.14 5.94 18.24; C118 6.64 5.67 18.21; C119 7.50 6.93 18.39; H120 4.49 3.96 18.85; H121 4.54 4.20 17.10; H122 3.24 4.90 18.04; H123 4.89 6.43 19.19; H124 4.91 6.67 17.46; H125 6.87 5.15 17.27; H126 6.91 4.93 18.98; H127 7.03 7.79 17.90; H128 7.59 7.19 19.45"}}, {"sort": "scission of its Si–H bond", "equation": "SiH₃(nBu) → SiH₂(nBu)* + H*", "reacting_bonds": {"where_the_path's_search_began": "with the molecule's Si brought to an O atom bonded to three Al, and its H to an Al atom bonded to five O, across the bond between those", "bonds_to_form": ["Si112–O81", "H115–Al89"], "bonds_to_break": ["Si112–H115"], "bonds_free_to_break_or_stay": ["O81–Al89"]}, "outcome": "One saddle was found on the path.", "doubts": ["Some of these results are doubtful; see the notes after them."], "values": [{"quantity": "barrier, from the bound molecule to the highest saddle", "eV": {"r²SCAN+rVV10": 0.96, "HSE06-D3(BJ)": 0.94, "optB88-vdW": 0.98, "rev-vdW-DF2": 0.93, "ωB97M-V": 0.96}, "agreement": "The slab's 5 methods with dispersion span 0.05 eV, or 5% of r²SCAN+rVV10's value."}, {"quantity": "energy of the highest saddle, from the reactants apart", "eV": {"r²SCAN+rVV10": 0.18, "HSE06-D3(BJ)": 0.03, "optB88-vdW": 0.06, "rev-vdW-DF2": 0.27, "ωB97M-V": 0.08}, "agreement": "The slab's 5 methods with dispersion agree on the sign, and span 0.24 eV, or 133% of r²SCAN+rVV10's value."}, {"quantity": "reaction energy with all the products on the surface, from the reactants apart", "eV": {"r²SCAN+rVV10": 0.16, "HSE06-D3(BJ)": 0.03, "optB88-vdW": 0.0, "rev-vdW-DF2": 0.22, "ωB97M-V": 0.0}, "agreement": "The slab's 5 methods with dispersion span 0.22 eV, or 138% of r²SCAN+rVV10's value."}], "states": [{"state": "the saddle", "is": "a saddle", "energy_eV": 0.18, "lengths_Å": {"Si112–O81": 1.75, "H115–Al89": 1.61, "Si112–H115": 2.11, "O81–Al89": 2.44}, "angles_deg": {"H115–Si112–O81": 79, "Al89–O81–Si112": 93, "Si112–H115–Al89": 112, "O81–Al89–H115": 72}, "imaginary_wavenumber_per_cm": 56, "bonded_neighbours_Å": {"O81": "Si112 1.75, Al65 1.85, Al62 1.87", "Al89": "H115 1.61, O71 1.80, O90 1.82, O78 1.92, O56 2.30", "Si112": "H114 1.48, H113 1.48, O81 1.75, C119 1.87", "H115": "Al89 1.61"}, "bader_charges_e": {"O81": -1.75, "Al89": 2.54, "Si112": 2.92, "H115": -0.74, "sum over the atoms from the gas": 0.09}, "gap_eV": {"r²SCAN+rVV10": 4.5, "HSE06-D3(BJ)": 5.3}, "dipole_e_Å": -0.22, "other_bonds_since_the_reactants": "O56–Al89 parted"}, {"state": "the path's end", "is": "a minimum", "energy_eV": 0.16, "lengths_Å": {"Si112–O81": 1.73, "H115–Al89": 1.58, "Si112–H115": 2.44, "O81–Al89": 2.59}, "bonded_neighbours_Å": {"O81": "Si112 1.73, Al65 1.85, Al62 1.88", "Al89": "H115 1.58, O71 1.79, O90 1.82, O78 1.93", "Si112": "H113 1.48, H114 1.48, O81 1.73, C119 1.87", "H115": "Al89 1.58"}, "bader_charges_e": {"O81": -1.75, "Al89": 2.53, "Si112": 2.94, "H115": -0.75, "sum over the atoms from the gas": 0.1}, "gap_eV": {"r²SCAN+rVV10": 4.66, "HSE06-D3(BJ)": 5.56}, "dipole_e_Å": -0.2, "other_bonds_since_the_reactants": "O56–Al89 parted"}], "notes_on_the_results": {"doubts": ["Its product is only a shoulder just past the saddle, and no settled form of it was found."]}}], "rates": {"about": "Rates are by transition-state theory, from each named method's energies on r²SCAN+rVV10's structures, with a value for each temperature. The spread is the range of the methods' logarithms. rev-vdW-DF2 and optB88-vdW are close kin, so their agreement shows little. Gases are ideal, with their translation, rigid rotation, symmetry number and spin. Calculated vibrations are r²SCAN+rVV10's harmonic ones, of the whole molecule and of the surface's light atoms that it engages. A small imaginary one counts as real, and any under 50 cm⁻¹ is raised to that. Estimated vibrations come from a rule of ours, which turns a gas's rigid motions into soft vibrations and is fitted to calculated ones, so their prefactors are only typical ones. On 919 calculated states, most of them outside that fit, it misses the free energy's thermal part by 12% on average (about 13-fold in a rate at 280 °C), and by far more with bulky ligands, so it's shifted to match a like calculated state where there is one. Every site is taken to cover 0.2 nm², to match the calculated one, to ignore its neighbours and to trap each molecule that strikes it while it's empty. Desorption follows from that by detailed balance. “At once” marks a constant over kT/h, about 10¹³ s⁻¹, where this theory fails and no spread is given. A reaction's rate is how fast an unreacted site is converted for good, if that were its only reaction. A product can fall back until its by-product leaves, or until a further step uses it up, which is assumed to take a second. Only the time that a site spends unreacted is counted, so a rate can exceed that step's. The rate includes the wait for a molecule, so it can't exceed the collisions, and methods that all reach that limit may still differ on the barrier. Tunnelling, other conformers and a weakly bound molecule's free gliding are left out, so the spread isn't the whole error. These are single steps on an ideal face, and not rates of growth.", "celsius": [150, 250, 350, 450], "gas_pressure_Pa": 10, "log10_collisions_with_a_site_per_second": [4.4, 4.4, 4.4, 4.3], "the_whole_molecule": {"vibrations": "calculated", "entropy_of_adsorption_J_per_mol_K_at_250_C_and_1_bar": -181, "desorption": {"log10_prefactor_per_second_at_250_C": 17.6, "arrhenius_activation_energy_eV_at_250_C": {"r²SCAN+rVV10": 0.66, "rev-vdW-DF2": 0.55, "optB88-vdW": 0.8, "HSE06-D3(BJ)": 0.79, "ωB97M-V": 0.77}, "log10_rate_constant_per_second": {"r²SCAN+rVV10": [9.7, 11.2, 12.2, 12.9], "rev-vdW-DF2": [11.1, 12.4, "at once", "at once"], "optB88-vdW": [8.0, 9.9, 11.1, 12.0], "HSE06-D3(BJ)": [8.2, 10.0, 11.2, 12.1], "ωB97M-V": [8.5, 10.2, 11.4, 12.2], "spread": [3.1, 2.5, null, null]}}, "log10_share_of_sites_taken_if_it_did_not_react": {"r²SCAN+rVV10": [-5.2, -6.8, -7.9, -8.6], "rev-vdW-DF2": [-6.7, -8.0, -8.8, -9.4], "optB88-vdW": [-3.6, -5.5, -6.8, -7.7], "HSE06-D3(BJ)": [-3.8, -5.7, -6.9, -7.8], "ωB97M-V": [-4.0, -5.9, -7.1, -7.9], "spread": [3.1, 2.5, 2.0, 1.7]}}, "reactions": [{"equation": "O–H* + SiH₃(nBu) → O–SiH₂(nBu)* + H₂", "vibrations": "calculated", "over_its_transition_state_from_the_bound_molecule": {"log10_prefactor_per_second_at_250_C": 11.0, "arrhenius_activation_energy_eV_at_250_C": {"r²SCAN+rVV10": 0.69, "rev-vdW-DF2": 0.77, "optB88-vdW": 0.9, "HSE06-D3(BJ)": 0.78, "ωB97M-V": 0.99}, "log10_rate_constant_per_second": {"r²SCAN+rVV10": [2.8, 4.4, 5.5, 6.2], "rev-vdW-DF2": [1.8, 3.6, 4.8, 5.6], "optB88-vdW": [0.2, 2.3, 3.7, 4.7], "HSE06-D3(BJ)": [1.7, 3.5, 4.7, 5.6], "ωB97M-V": [-0.8, 1.4, 3.0, 4.1], "spread": [3.6, 3.0, 2.5, 2.1]}}, "log10_reverse_rate_constant_per_second": {"r²SCAN+rVV10": [-4.4, -1.7, 0.1, 1.4], "rev-vdW-DF2": [-5.0, -2.2, -0.3, 1.0], "optB88-vdW": [-7.0, -3.8, -1.7, -0.1], "HSE06-D3(BJ)": [-4.8, -2.0, -0.2, 1.2], "ωB97M-V": [-7.6, -4.3, -2.1, -0.5], "spread": [3.2, 2.6, 2.2, 1.9]}, "desorption_of_its_by_product": {"log10_rate_constant_per_second": {"r²SCAN+rVV10": ["at once", "at once", 13.1, 13.1], "rev-vdW-DF2": ["at once", "at once", "at once", "at once"], "optB88-vdW": [12.8, 12.9, 13.0, 13.0], "HSE06-D3(BJ)": [12.8, 12.9, 13.0, 13.0], "ωB97M-V": [12.8, 12.9, 13.0, 13.0]}}, "log10_chance_that_a_colliding_molecule_reacts_before_it_leaves": {"r²SCAN+rVV10": [-6.8, -6.8, -6.8, -6.7], "rev-vdW-DF2": [-9.3, -8.8, -8.4, -8.1], "optB88-vdW": [-7.8, -7.6, -7.4, -7.3], "HSE06-D3(BJ)": [-6.5, -6.5, -6.5, -6.5], "ωB97M-V": [-9.3, -8.8, -8.4, -8.2], "spread": [2.8, 2.3, 1.9, 1.7]}, "log10_rate_per_site_per_second_if_it_were_the_only_reaction": {"r²SCAN+rVV10": [-2.4, -2.4, -2.4, -2.4], "rev-vdW-DF2": [-4.8, -4.4, -4.1, -3.8], "optB88-vdW": [-3.4, -3.2, -3.1, -3.0], "HSE06-D3(BJ)": [-2.1, -2.2, -2.2, -2.2], "ωB97M-V": [-4.9, -4.4, -4.1, -3.8], "spread": [2.8, 2.2, 1.9, 1.6]}}, {"equation": "SiH₃(nBu) → SiH₂(nBu)* + H*", "note": "By r²SCAN+rVV10 at 150 °C its product mostly falls back, so its rate rests on the assumed further step, and would be higher if that is quicker.", "vibrations": "calculated and estimated", "over_its_transition_state_from_the_bound_molecule": {"log10_prefactor_per_second_at_250_C": 11.0, "log10_rate_constant_per_second": {"r²SCAN+rVV10": [-0.4, 1.8, 3.3, 4.4], "rev-vdW-DF2": [0.0, 2.1, 3.5, 4.5], "optB88-vdW": [-0.6, 1.6, 3.1, 4.2], "HSE06-D3(BJ)": [-0.1, 2.0, 3.5, 4.5], "ωB97M-V": [-0.4, 1.8, 3.3, 4.3], "spread": [0.6, 0.5, 0.4, 0.3]}}, "log10_rate_per_site_per_second_if_it_were_the_only_reaction": {"r²SCAN+rVV10": [-18.1, -17.6, -17.3, -17.1], "rev-vdW-DF2": [-18.8, -18.2, -17.8, -17.5], "optB88-vdW": [-16.2, -16.1, -16.0, -15.9], "HSE06-D3(BJ)": [-16.6, -16.4, -16.3, -16.2], "ωB97M-V": [-16.3, -16.1, -16.0, -16.0], "spread": [2.6, 2.1, 1.8, 1.6]}}]}, "notes_on_the_results": {"doubts": ["One of the face's protons moved to, or well towards, another atom under the bound molecule. The binding includes that, and no barrier to it was searched for."]}, "run_times": ["placing of the adsorbate's starts, by geometry alone: 6 s on 4 vCPUs (AMD EPYC).", "relaxations with a learned potential, and not DFT, 2 runs (128 atoms): 3 to 51 s each on one shared H100.", "anneals by molecular dynamics, and relaxations with a learned potential, and not DFT, 3 runs (126 to 128 atoms): 14 to 47 s each on one shared H100.", "search for poses with the learned potential PET-MAD-S 1.6.0 and D3 (128 atoms): 2,277 s on 16 vCPUs (AMD EPYC).", "r²SCAN+rVV10 relaxation, with the learned potential PET-MAD choosing the steps, 13 runs (111 to 128 atoms): 42 to 368 s each on 16 vCPUs (AMD EPYC, Intel Xeon).", "r²SCAN+rVV10 single point, with a search for lower electronic states, 14 runs (111 to 128 atoms): 47 to 174 s each on 16 vCPUs (AMD EPYC, Intel Xeon).", "r²SCAN+rVV10 relaxation of a molecule in the DFT code, with the learned potential PET-MAD choosing the steps, 2 runs (2 to 17 atoms): 12 to 26 s each on 8 vCPUs (AMD EPYC).", "r²SCAN+rVV10 single point of a molecule in the DFT code, with a search for lower electronic states, 2 runs (2 to 17 atoms): 17 to 32 s each on 8 vCPUs (AMD EPYC).", "search for the step's paths with the learned potential PET-MAD and D3(BJ), 2 runs (128 atoms): 5,884 to 7,369 s each on 16 vCPUs (AMD EPYC).", "first guesses at the step's saddles with the learned potential PET-MAD and D3(BJ), 2 runs (128 atoms): 470 to 823 s each on 16 vCPUs (AMD EPYC).", "searches for saddles and their ends with a learned potential, and not DFT, 6 runs (128 atoms): 33 to 353 s each on one shared H100.", "turning groups about their bonds, with no energies, 2 runs: 3 to 4 s each on 4 vCPUs (AMD EPYC).", "checks of the proposed structures with the learned potential PET-MAD and D3(BJ), 2 runs (128 atoms): 235 to 720 s each on 8 vCPUs (AMD EPYC).", "r²SCAN+rVV10 search for saddles and their ends in the DFT code, with the learned potential PET-MAD choosing the steps, 2 runs (128 atoms): 576 to 891 s each on 32 vCPUs (AMD EPYC).", "rev-vdW-DF2 single point of a molecule in the DFT code, with a search for lower electronic states, 2 runs (2 to 17 atoms): 28 to 70 s each on 8 vCPUs (Intel Xeon).", "optB88-vdW single point of a molecule in the DFT code, with a search for lower electronic states, 2 runs (2 to 17 atoms): 21 to 34 s each on 8 vCPUs (Intel Xeon).", "HSE06-D3(BJ) single point of a molecule in the DFT code, with a search for lower electronic states, 2 runs (2 to 17 atoms): 29 to 47 s each on 8 vCPUs (Intel Xeon).", "ωB97M-V single point of a molecule in the DFT code, with a search for lower electronic states, 2 runs (2 to 17 atoms): 80 to 108 s each on 8 vCPUs (Intel Xeon).", "rev-vdW-DF2 single point, with a search for lower electronic states, 2 runs (111 to 128 atoms): 35 to 37 s each on 16 vCPUs (AMD EPYC).", "optB88-vdW single point, with a search for lower electronic states, 2 runs (111 to 128 atoms): 47 to 54 s each on 16 vCPUs (AMD EPYC).", "HSE06-D3(BJ) single point, with a search for lower electronic states (111 atoms): 17 s on one H200.", "ωB97M-V single point, with a search for lower electronic states (111 atoms): 26 s on one H200.", "rev-vdW-DF2 single points on 4 structures in the DFT code, with a search for lower electronic states (128 atoms): 542 s on 16 vCPUs (Intel Xeon).", "optB88-vdW single points on 4 structures in the DFT code, with a search for lower electronic states (128 atoms): 351 s on 16 vCPUs (Intel Xeon).", "HSE06-D3(BJ) single points on 4 structures in the DFT code, with a search for lower electronic states (128 atoms): 682 s on 16 vCPUs (AMD EPYC).", "ωB97M-V single points on 4 structures in the DFT code, with a search for lower electronic states (128 atoms): 3,620 s on 16 vCPUs (Intel Xeon).", "rev-vdW-DF2 single points on 3 structures in the DFT code, with a search for lower electronic states (128 atoms): 159 s on 16 vCPUs (AMD EPYC).", "optB88-vdW single points on 3 structures in the DFT code, with a search for lower electronic states (128 atoms): 173 s on 16 vCPUs (AMD EPYC).", "HSE06-D3(BJ) single points on 3 structures in the DFT code, with a search for lower electronic states (128 atoms): 1,058 s on 16 vCPUs (Intel Xeon).", "ωB97M-V single points on 3 structures in the DFT code, with a search for lower electronic states (128 atoms): 6,030 s on 16 vCPUs (Intel Xeon).", "r²SCAN+rVV10 force constants by finite differences in the DFT code, 10 runs (111 to 128 atoms): 174 to 1,964 s each on 16 vCPUs (AMD EPYC, Intel Xeon).", "r²SCAN+rVV10 force constants by finite differences in the DFT code, 2 runs (2 to 17 atoms): 25 to 571 s each on 8 vCPUs (AMD EPYC).", "HSE06-D3(BJ) single point, with a search for lower electronic states (128 atoms): 172 s on 16 vCPUs (AMD EPYC).", "ωB97M-V single point, with a search for lower electronic states (128 atoms): 569 s on 16 vCPUs (AMD EPYC)."]}